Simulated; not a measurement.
{"material": "amorphous Ga₆₁Sn₂₉Hf₁₀ oxide", "nominal_atomic_percent": {"Ga": 22.63, "Hf": 3.71, "O": 62.89, "Sn": 10.76}, "how_its_cells_were_made": "The learned potential PET-MAD-S 1.6 cooled 6 melts of about 99 atoms (starting temperature 3400 to 3800 K) at 75 to 83 K/ps, with its pressure corrected to DFT's, to 45% of their starting temperature, and then to 300 K in a few ps. VASP, in r²SCAN+rVV10 without spin, then relaxed each glass's atoms and volume at 0 K. Springs kept the hot anions from pairing. So fast a quench leaves more disorder than a real glass has, and the composition may really crystallise or unmix.", "cells": 6, "density": {"method": "The volume that VASP's r²SCAN+rVV10 gave after the learned potential's quench.", "known_error": "It was 4% from the measured density (root mean square) in 45 oxide glasses and dense films.", "g_per_cm3": 6.21}, "thermal_conductivity": {"method": "Calculated by the harmonic theory of Allen and Feldman, in r²SCAN+rVV10 without spin, by our plane-wave PAW DFT code. That relaxed each cell's atoms again at its volume, to 0.003 eV/Å, and found its force constants by perturbation theory, at 500 eV and Γ. They were interpolated to 4×4×4 wavevectors, with the long-ranged forces of the Born charges. A mode's diffusivity sums its couplings to the others by the heat flux, and we gave that sum's delta function a Gaussian's standard deviation of 1.1 meV, which is four spacings of the lower half of the modes. The modes have Bose–Einstein statistics, and the structure is frozen at every temperature. Anharmonicity, the long free paths of sound waves, any electrons' heat and a film's interfaces are left out.", "known_error": "It usually reads low, and it failed its check on films. For about 55 bulk oxide glasses at room temperature, it gave a median 0.8 of the measured value, and 0.65 to 1.1 for eight in ten. About a quarter of those were measured as diffusivities, which we multiplied by our own heat capacities. For 19 oxide and nitride films the median was 0.8 too, but that range was 0.5 to 1.6, and it predicted the changes between one laboratory's films no better than assuming none. In–Zn and In–Ga–Zn oxides read 0.45 to 0.75, and no oxide of Hf or Zr could be checked. Other temperatures are nearly unchecked, and the cold values can be much lower still, as Si₃N₄'s was at 100 K.", "numerical_tests": "In tests on three to fourteen oxide cells each, other k-points, a higher cutoff or HSE06 moved the value at 300 K by under 2%. Twice the atoms moved Al₂O₃'s by 2%, and SiO₂'s by −1 ± 8%. VASP's force constants, with our own sum, agreed within 3% in two cells.", "cautions": ["Some of these results are doubtful; see the notes after them."], "at_300_k_w_per_m_k": 0.845, "its_standard_error_over_the_cells": 0.01, "by_cell_at_300_k_w_per_m_k": {"1": 0.84, "2": 0.817, "3": 0.885, "4": 0.855, "5": 0.817, "6": 0.853}, "thermal_diffusivity_at_300_k_mm2_per_s": 0.331, "by_temperature_w_per_m_k": {"100 K": 0.441, "150 K": 0.599, "200 K": 0.71, "250 K": 0.789, "300 K": 0.845, "400 K": 0.914, "500 K": 0.953, "600 K": 0.976}, "notes_on_the_results": {"cautions": ["In cells 1 and 6, some interpolated modes away from Γ are imaginary, and are left out."]}}, "minimum_thermal_conductivity": {"method": "Cahill and Pohl's formula, for comparison, with the speeds of sound from Voigt's averages of VASP's r²SCAN+rVV10 elastic constants. For those a learned potential proposed how the ions follow a strain.", "known_error": "For about 75 oxides and nitrides, the value at 300 K was a median 1.0 times the measured one, and 0.7 to 1.6 for eight in ten. Such cells' Young's moduli average about a fifth under the measured ones, so the speeds are probably a tenth low.", "longitudinal_and_transverse_speeds_km_per_s": [5.5, 2.87], "at_300_k_w_per_m_k": 1.0, "at_high_temperature_w_per_m_k": 1.2}, "thermodynamics": {"method": "Our harmonic sums over the same r²SCAN+rVV10 modes of our DFT code, at constant volume.", "known_error": "They weren't checked against measurements. They leave out anharmonicity, expansion, the glass transition and the configurational entropy.", "heat_capacity_j_per_g_k": {"100 K": 0.167, "150 K": 0.253, "200 K": 0.321, "250 K": 0.373, "300 K": 0.411, "400 K": 0.46, "500 K": 0.489, "600 K": 0.506}, "vibrational_entropy_at_300_k_j_per_k_and_mole_of_atoms": 19.1, "zero_point_energy_mev_per_atom": 70.2}, "vibrations": {"method": "Our sums over the same harmonic r²SCAN+rVV10 modes and Allen–Feldman diffusivities of our DFT code, with the cells pooled. A participation ratio is 1 where all atoms share a mode's energy equally.", "known_error": "They weren't checked against measurements. In four cells of various glasses, VASP's wavenumbers agreed within about 5 cm⁻¹ (root mean square). So small a cell describes the lowest band poorly, and overstates a localised mode's participation ratio.", "columns": ["per cent of the modes", "their mean diffusivity in mm²/s", "per cent of the conductivity at 300 K", "their mean participation ratio at Γ", "per cent of the infrared intensity at Γ, by the Born charges of every cell"], "by_wavenumber_per_cm": {"0 to 50": [1.1, 1.216, 5.5, 0.16, 0.1], "50 to 100": [6.4, 0.554, 14.2, 0.27, 0.8], "100 to 150": [9.9, 0.419, 16.4, 0.31, 1.6], "150 to 200": [9.5, 0.385, 13.9, 0.38, 2.9], "200 to 250": [9.1, 0.337, 11.3, 0.41, 5.5], "250 to 300": [8.4, 0.294, 8.7, 0.41, 8.5], "300 to 350": [7.4, 0.242, 6.0, 0.38, 8.0], "350 to 400": [5.6, 0.209, 3.7, 0.31, 9.2], "400 to 450": [5.4, 0.234, 3.6, 0.26, 11.0], "450 to 500": [5.8, 0.247, 3.8, 0.27, 11.6], "500 to 550": [5.9, 0.253, 3.6, 0.27, 12.5], "550 to 600": [5.6, 0.243, 3.0, 0.26, 9.2], "600 to 650": [5.0, 0.242, 2.4, 0.23, 6.5], "650 to 700": [4.7, 0.223, 1.9, 0.21, 5.5], "700 to 750": [4.4, 0.189, 1.3, 0.15, 3.6], "750 to 800": [3.6, 0.108, 0.6, 0.1, 1.9], "800 to 850": [1.8, 0.033, 0.1, 0.04, 1.1], "850 to 900": [0.3, 0.01, 0.0, 0.02, 0.4], "900 to 950": [0.1, 0.015, 0.0, 0.01, 0.2]}}, "dielectric_response": {"method": "Perturbation theory in r²SCAN+rVV10 by our DFT code, on a shifted 2×2×2 mesh, with the ions' part from the harmonic modes at Γ. One soft mode can dominate that part in a cell, so these are medians over every cell.", "known_error": "These weren't themselves checked against measurements. In 356 oxide cells both constants were a median 2% above those of a method in VASP, whose static constant erred by about 25% against measured oxides. That one was 1.6 to 1.8 times too high for five of nine films with much La or Zr, and only 0.4 to 0.6 of the four highest measured constants, those of Nb₂O₅, SrTa₂O₆, LaLuO₃ and a bismuth borate.", "electronic_dielectric_constant": 3.9, "static_dielectric_constant": 13.5, "mean_born_charges_e": {"Ga": 3.06, "Hf": 4.8, "O": -2.07, "Sn": 4.03}}, "run_times": ["r²SCAN+rVV10 relaxation, perturbation theory with a field and Allen–Feldman sums in our DFT code, 6 runs (97 to 102 atoms): 498 to 666 s each on 16 vCPUs (AMD EPYC)."]}